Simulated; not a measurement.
{"formula": "V4Co2Ir3", "space_group": "C2/m", "property": "plasma frequency and Fermi velocity", "method": {"name": "r²SCAN", "program": "The DFT code and BoltzTraP2 26.3.1", "known_error": "In our tests on 28 metals, its plasma frequencies missed the measured ones by 13% in the median and were mostly too high, most of all in the magnets Fe and FeSn, at 1.7 and 2.6 times the measured."}, "notes": ["BoltzTraP2 interpolated the bands from 6132 irreducible k-points. The sums over the Fermi surface are at 300 K, without spin–orbit coupling. The plasma frequency is Drude's, unscreened. All electrons are taken to have one mean free path λ, which isn't calculated. Correlations that make electrons heavier are left out.", "These are the figures of the magnetic order that is given, and can change much with that order.", "The remaining notes are on the crystal's structure and ground state.", "r²SCAN puts the magnetic metals Cr, Fe and Co too low in energy beside many of their compounds, so one that has been made can seem unstable, most of all where that element is among its competing phases.", "r²SCAN can give a metal moments that are too large, or that the real one lacks, and can choose the wrong order."], "values": {"plasma_frequency_eV": 3.08, "rms_fermi_velocity_1e5_m_per_s": 2.41, "resistivity_times_mean_free_path_1e-16_ohm_m2": 14.3, "lowest_plasma_frequency_eV": 2.29, "highest_plasma_frequency_eV": 3.94, "resistivity_times_mean_free_path_along_best_axis_1e-16_ohm_m2": 8.69, "resistivity_times_mean_free_path_along_worst_axis_1e-16_ohm_m2": 25.5}, "structure": {"cell": {"a": 8.303, "b": 3.75, "c": 7.812, "beta": 106.14}, "sites": [["V", "4i", 0.0133, 0, 0.3347], ["V", "4i", 0.3331, 0, 0.1101], ["Co", "4i", 0.3357, 0, 0.7763], ["Ir", "2a", 0, 0, 0], ["Ir", "4i", 0.3329, 0, 0.4364]], "relaxed_in": "r²SCAN", "starting_structure": "a calculated one from the Alexandria database"}, "ground_state": {"method": "r²SCAN", "program": "dft", "energy_above_hull_meV_per_atom": 140, "magnetic_order": "antiferromagnetic"}, "notes_on_the_results": {"notes": ["The plasma frequency is 3.94 eV along b, 2.77 at 15° from a and 2.29 at 15° from the normal to the ab plane, with a root mean square of 3.08. On their own k-mesh, these sums have 0.81 states per eV and atom at the Fermi level.", "The resistivity times λ is 8.69 × 10⁻¹⁶ Ω m² along b, 18.0 at 17° from a and 25.5 at 17° from the normal to the ab plane, with a harmonic mean of 14.3."]}, "run_times": {"this_property": ["r²SCAN single point with band energies, 34 runs (18 atoms, 480 k-points, spin-polarised): from 52 s (bands at 111 k-points) to 6.1 min (bands at 320 k-points) on 16 vCPUs, summing to 67 min.", "BoltzTraP2, band interpolation and Boltzmann transport, 4 runs (18 atoms): from 5 s (34 bands, 111 irreducible k-points) to 28 s (36 bands, 2,018 irreducible k-points) on 4 vCPUs (Intel Xeon), summing to 48 s.", "BoltzTraP2, band interpolation and Boltzmann transport (18 atoms, 36 bands, 6,132 irreducible k-points): 2.7 min on 32 vCPUs (AMD EPYC).", "Together these used 19 vCPU-hours."]}}